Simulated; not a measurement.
{"fragment": "CH3CH2CH2", "formula": "C3H7", "face": "NiSi(111)", "about": "Part of a network of reactions for the thermal atomic layer deposition of NiSi on itself. The slab was cut from the crystal at rev-vdW-DF2's lattice (a = 5.156, b = 3.364, c = 5.600 Å), and is 8.2 Å thick, with its lowest 57% of atoms held and Ni and Si outermost. In rev-vdW-DF2 it had the lowest surface energy, by only 1 to 3%, of 39 endings of 9 low-index faces that aren't polar, each in its smallest cell, at chemical potentials midway between those of the film's equilibria with its two neighbouring solids. In rev-vdW-DF2's tests of this slab with Cl, CO and an adatom, a finer k-mesh than the energies' moved an energy of adsorption by up to 0.01 eV (0.8%), a wider cell (where the site was the same) by 0.009 eV (0.7%), and more held layers by 0.03 eV (2.3%), where the percentages are of those energies' mean size.", "method": "Plane-wave PAW DFT. rev-vdW-DF2 made the structures and vibrations, from starts that learned potentials proposed, and r²SCAN+rVV10, optB88-vdW and RPBE are single points on those structures. optB88-vdW is close kin to rev-vdW-DF2, so their agreement shows little, and RPBE has no dispersion, so it binds large fragments too weakly. A star marks what is adsorbed. Each fragment is alone in its cell on a clean face, where a film that grows is crowded and rough. Energies are electronic, with no zero-point energy unless they say so. The slab is Ni42Si48, with its lowest 51 atoms held, in a cell of 1.16 nm² by 27.5 Å, with a dipole correction. Its k-mesh is 2×2 shifted for structures and 3×3 shifted for energies, which are extrapolated from a Gaussian smearing of 0.2 eV. Each energy had a search for lower electronic states. rev-vdW-DF2's also tested for a magnet, and the other methods have spin only where it found one. Free molecules and solids were relaxed in rev-vdW-DF2 too, in cells and meshes of their own, and each method has one cutoff for them and the slab. Atoms count as bonded within 1.22 times the sum of their covalent radii plus 0.1 Å, and hollows of different stacking aren't told apart. Wavenumbers are with the slab held still, so by the reduced mass the stretch of a bond to one of its atoms is too low, by up to about half where that atom is much the lighter.", "search": "The learned potential PET-MAD relaxed 112 starts, which were made by docking it at random sites. It then tried 64 changes to the lowest. Another learned potential relaxed 144 more starts. DFT relaxed 5 of the proposed structures.", "known_errors": ["Against 9 binding energies of H, O and small molecules on Ru, Rh and Ir, derived from measurements, the mean absolute error was 0.33 eV (29% of the mean size) in rev-vdW-DF2, 0.49 (43%) in r²SCAN+rVV10, 0.33 (29%) in optB88-vdW and 0.29 (25%) in RPBE. In rev-vdW-DF2, all of them were too strong. RPBE's error is mostly that of NH₃ and two alkanes, which it binds too weakly or not at all. In rev-vdW-DF2, 7 differences between them of over 0.2 eV (0.61 on average) were 25% off, and 100% had the right sign. So rev-vdW-DF2 missed our pass mark (0.2 eV and 25%, with differences under 50% off and 85% right in sign). Trends between faces are barely tested. No measured case had a halogen, a precursor or a large ligand, or was on Mo or a compound.", "A random 75 early fragments were searched again, about three times as hard and from another seed. In rev-vdW-DF2 that found a state over 0.1 eV lower (3% of a mean formation energy) in 6 of them, by at most 0.8 eV. The larger ones among them had had about 50 to 65 starts on PET-MAD, where later ones have 112."], "formation_energy_eV": {"reaction": "3 CH4(g) → CH3CH2CH2* + 2.5 H2(g)", "rev-vdW-DF2": 0.73, "r²SCAN+rVV10": 0.8, "optB88-vdW": 0.69, "RPBE": 1.57, "range": "0.88 eV, 93% of their mean size (0.11 eV without RPBE)", "signs": "agree"}, "in_rev-vdW-DF2": {"bonded": "C to 1 Si", "bonds_to_the_slab_Å": {"C1–Si(s)": [1.91]}, "own_bonds_Å": {"C1–C4": 1.53, "C4–C7": 1.53}, "bader_charge_e": -0.61, "bader_charges_e": {"C1": -0.66, "C4": 0.06, "C7": 0.03}, "work_function_eV": {"clean": 4.92, "with_it": 4.64}, "largest_move_of_a_slab_atom_Å": 0.12, "structure_Å": "C1 0.00 0.00 1.95; H2 0.91 -0.34 2.47; H3 -0.76 -0.79 2.11; C4 -0.49 1.33 2.54; H5 -1.38 1.67 1.99; H6 0.29 2.10 2.39; C7 -0.82 1.21 4.03; H8 0.07 0.89 4.61; H9 -1.16 2.17 4.43; H10 -1.61 0.47 4.20; Si(s) 0.42 0.00 0.09"}, "run_times": ["a search for a fragment's poses with the learned potential PET-MAD (100 atoms): 505 s on 16 vCPUs (AMD EPYC).", "relaxations with a learned potential, and not DFT (100 atoms): 12 s on one shared H100.", "rev-vdW-DF2 relaxation of a slab, 6 runs (90 to 100 atoms): 40 to 376 s each on 16 vCPUs (AMD EPYC).", "rev-vdW-DF2 single point on a slab, with a search for lower electronic states, 3 runs (90 to 100 atoms): 25 to 495 s each on 16 vCPUs (AMD EPYC).", "r²SCAN+rVV10 single point on a slab, with a search for lower electronic states, 2 runs (90 to 100 atoms): 171 to 293 s each on 16 vCPUs (AMD EPYC).", "optB88-vdW single point on a slab, with a search for lower electronic states, 2 runs (90 to 100 atoms): 38 to 83 s each on 16 vCPUs (AMD EPYC).", "RPBE single point on a slab, with a search for lower electronic states, 2 runs (90 to 100 atoms): 40 to 83 s each on 16 vCPUs (AMD EPYC).", "rev-vdW-DF2 force constants of an adsorbate by finite differences in the DFT code, 2 runs (100 atoms): 630 to 748 s each on 16 vCPUs (AMD EPYC)."]}